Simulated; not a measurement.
{"formula": "Na3SbS4", "space_group": "I-43m", "property": "electric field gradients and quadrupole couplings", "method": {"name": "r²SCAN", "program": "dft", "known_error": "In our tests on 74 crystals, 83 quadrupole couplings of various elements lay typically 10% from the measured ones, and within 25% four times in five, though small ones can be far off."}, "notes": ["The gradients are for atoms at rest. Vzz is the tensor's principal value of largest size. A coupling is the size of eQVzz/h, for the isotope's tabulated quadrupole moment Q (Stone, IAEA, INDC(NDS)-0833, 2021).", "Spin–orbit coupling is left out, which can move the gradients at and beside Sb. In our tests it moved some heavy elements' by next to nothing, and Bi's in Bi₂Se₃ by over half.", "The remaining notes are on the crystal's structure and ground state.", "The gap in r²SCAN is typically 20 to 30% too narrow, by our tests."], "structure": {"cell": {"a": 7.177}, "sites": [["Na", "6b", 0, 0.5, 0.5], ["Sb", "2a", 0, 0, 0], ["S", "8c", 0.1887, 0.1887, 0.1887]], "relaxed_in": "r²SCAN", "starting_structure": "a calculated one from the Materials Project"}, "values": {"sites": {"Na": {"Vzz_1e21_V_per_m2": -0.72, "asymmetry": 0.0, "Vzz_axis": "along ⟨100⟩", "isotope": "23Na", "quadrupole_coupling_size_MHz": 1.81, "highest_NQR_line_MHz": 0.904}, "Sb": {"Vzz_1e21_V_per_m2": 0.0}, "S": {"Vzz_1e21_V_per_m2": 19.3, "asymmetry": 0.0, "isotope": "33S", "quadrupole_coupling_size_MHz": 32.4, "highest_NQR_line_MHz": 16.2}}}, "ground_state": {"method": "r²SCAN", "program": "dft", "energy_above_hull_meV_per_atom": 5, "magnetic_order": "none"}, "notes_on_the_results": {"notes": ["Among the atoms of Na, Vzz lies along 3 different directions.", "The remaining notes are on the crystal's structure and ground state.", "The crystal lies 5 meV per atom above another structure of this formula, a measured one (COD 4518779) in space group P-42_1c."]}, "run_times": {"this_property": ["r²SCAN single point with electric field gradients (8 atoms, 6×6×6 k-mesh): 5 s on 4 vCPUs (AMD EPYC)."]}}